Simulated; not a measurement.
{"step": "MoCl4* → MoCl3* + Cl*", "covered_by": "CH3*, 10 in the cell, or 7.4 a nm²", "face": "Mo₃Si(110)", "about": "Part of a network of reactions for the thermal atomic layer deposition of Mo3Si on itself. The slab was cut from the crystal at rev-vdW-DF2's lattice (a = 4.891 Å), and is 6.7 Å thick, with its lowest 44% of atoms held and Si outermost. In rev-vdW-DF2 it had the lowest surface energy of 15 endings of 5 low-index faces that aren't polar, each in its smallest cell, at chemical potentials midway between those of the film's equilibria with its two neighbouring solids. In rev-vdW-DF2's tests of this slab with Cl, CO and an adatom, a finer k-mesh than the energies' moved an energy of adsorption by up to 0.008 eV (0.5%), a wider cell (where the site was the same) by 0.005 eV (0.3%), and more held layers by 0.05 eV (3.1%), where the percentages are of those energies' mean size.", "method": "Plane-wave PAW DFT in our DFT code. rev-vdW-DF2 made the structures and vibrations, from starts that learned potentials proposed, and r²SCAN+rVV10, optB88-vdW and RPBE are single points on those structures. optB88-vdW is close kin to rev-vdW-DF2, so their agreement shows little. RPBE has no dispersion, so it binds large fragments too weakly, to the slab and to each other. A star marks what is adsorbed. Energies are electronic, with no zero-point energy unless they say so. PET-MAD ran with D3 dispersion. The slab is Mo48Si24, with its lowest 32 atoms held, in a cell of 1.35 nm² by 22.5 Å, with a dipole correction. Its k-mesh is 2×2 shifted for structures and 3×3 shifted for energies, which are extrapolated from a Gaussian smearing of 0.2 eV. Each energy had a search for lower electronic states. rev-vdW-DF2's also tested for a magnet, and the other methods have spin only where it found one. In a bond or a structure the slab's atoms are marked (s) and the layer's (l), and z is from the slab's highest atom under the layer alone. Atoms count as bonded within 1.22 times the sum of their covalent radii plus 0.1 Å, and hollows of different stacking aren't told apart. Wavenumbers are with the slab held still, so by the reduced mass the stretch of a bond to one of its atoms is too low, by up to about half where that atom is much the lighter. The layer is held still too, so the stretch of a heavy atom's bond to one of its light atoms can be several times too low. The layer's copies are spectators, and whatever the equation names is added to them. Every structure has that same count, which stay whole on the slab but are arranged anew, and its energy is taken against the layer alone, as its own search arranged it, which needn't be the lowest way. What is added can squeeze the spectators into the rest of a small cell, which can cost more than on a wide face at this coverage. Only a metal atom that is added, bare or in a complex, may bond to spectators, and not if one of its ligands is their like. Any other bond to one counts as another species, and so as another step. Whether such a layer would form, or last at a process's temperature, isn't tested here. Each reactant and product is at its lowest found, in a cell of its own with the whole layer. But MoCl4* was sought by landing the free molecule, so a lower form may lie behind a barrier. A path may pass through such a form, and the values still count from the given one.", "the_layer_alone_in_rev-vdW-DF2": {"copies_by_their_bonds": {"C to 1 Si": 8, "C to 1 Mo": 2}}, "search": "The learned potential PET-MAD began 18 scans and 40 guesses with the bonds half made, tried tops in 64 further arrangements of the spectators, and refined the lowest. DFT tried 2 of its lowest paths, and a lower one may exist. Moves between sites, of the spectators too, are taken to be faster than the step.", "known_errors": ["Against 15 barriers of small molecules on Ru, Rh, Ir and NiAl, derived from measurements (three are those of functionals that match molecular beams, one of them RPBE), the mean absolute error was 0.41 eV (46% of the mean size) in rev-vdW-DF2, 0.50 (55%) in r²SCAN+rVV10, 0.35 (39%) in optB88-vdW and 0.16 (18%) in RPBE. On average rev-vdW-DF2 put the 7 from the gas 0.56 eV (77%) too low, the 5 splittings on the surface 0.29 eV (31%) too low and the 3 recombinations 0.28 eV (22%) too high. In rev-vdW-DF2, 29 differences between them of over 0.2 eV (0.87 on average) were 58% off, and 86% had the right sign. So rev-vdW-DF2 missed our pass mark (0.2 eV and 25%, with differences under 50% off and 85% right in sign). RPBE met it. Trends between faces are barely tested. No measured case had a halogen, a precursor or a large ligand, or was on Mo or a silicide.", "In all 26 whole reactions that were checked against tabulated enthalpies (of metal halides, carbonyls and RuO₄), all four methods put the way from the gaseous precursor to the film too far uphill, by a mean 1.6 to 1.9 eV a molecule (47% to 57% of the mean size). Their spread doesn't show this error, and how it's shared among the steps is unknown.", "That check is of clean faces. Among spectators only two values were checked, water's binding among O on Ru and CO's barrier to burning among O on Rh (with 0.44 of a layer, against the measured 0.5), and the mean absolute error was 0.18 eV (20% of the mean size) in rev-vdW-DF2, 0.33 (37%) in r²SCAN+rVV10, 0.18 (21%) in optB88-vdW and 0.27 (30%) in RPBE. These are too few for a pass.", "A lower arrangement may exist. A fragment that is no step's reactant has seldom had such a start.", "Of 161 random states and tops on covered faces, a search twice as long from another seed found one lower by over 0.1 eV for 29 (18%), by 1.12 eV at most, and only a higher one for 25. It found one for 1 of the 2 that had none.", "In 14 random cases with no spin in the narrower cells, VASP's r²SCAN+rVV10 gave the saddles' heights over their two ends within 0.008 eV of this program's on average (1.0% of their mean size), and 0.04 eV at worst."], "outcome": "The top is a saddle that was converged on DFT's forces, with a negative curvature along its mode. DFT relaxations from its two sides gave the structures before and after it. Those could stop at 0.05 eV/Å, so either may be a shelf and no true minimum.", "top_above_the_reactants_eV": {"covered": {"rev-vdW-DF2": 1.0, "r²SCAN+rVV10": 1.26, "optB88-vdW": 1.46, "RPBE": 3.83, "range": "2.83 eV, 150% of their mean size (0.46 eV without RPBE)"}, "clean": {"rev-vdW-DF2": 0.12, "r²SCAN+rVV10": 0.12, "optB88-vdW": 0.17, "RPBE": 0.19}}, "top_above_the_free_molecule_eV": {"covered": {"rev-vdW-DF2": 0.66, "r²SCAN+rVV10": 0.84, "optB88-vdW": 0.98, "RPBE": 4.05, "range": "3.39 eV, 208% of their mean size (0.32 eV without RPBE)", "signs": "agree"}, "clean": {"rev-vdW-DF2": -3.16, "r²SCAN+rVV10": -2.86, "optB88-vdW": -3.04, "RPBE": -1.25}}, "rise_of_the_top_from_the_clean_face_eV": {"rev-vdW-DF2": 3.82, "r²SCAN+rVV10": 3.7, "optB88-vdW": 4.02, "RPBE": 5.3, "range": "1.60 eV, 38% of their mean size (0.32 eV without RPBE)", "signs": "agree"}, "entrance": {"about": "A rough estimate of what it costs to get through the layer. PET-MAD pressed the molecule through the layer onto the slab and lifted it off in several ways, and DFT relaxed only the highest point of the lowest one or two, with the height of its centre held and springs that keep its bonds from stretching far, which can raise it. A point whose layer then moved by over 0.8 Å is passed over, so the easiest way in may be lower. It lay 2.4 Å from the slab. That is no saddle, it includes any rearranging of the layer, and the factor has no entropy. In rev-vdW-DF2 it takes 1.2 eV/Å to hold it there, so it's on a steep slope, and the top lies elsewhere.", "above_the_free_molecule_eV": {"r²SCAN+rVV10": 0.23, "optB88-vdW": 0.5, "RPBE": 2.64, "signs": "agree"}, "°C": [200, 300, 400], "log10_Boltzmann_factor": {"rev-vdW-DF2": [-4.8, -4.0, -3.4], "r²SCAN+rVV10": [-2.4, -2.0, -1.7], "optB88-vdW": [-5.4, -4.4, -3.8], "RPBE": [-28.1, -23.2, -19.8], "range": [25.7, 21.2, 18.1], "range_without_RPBE": [3.0, 2.4, 2.1]}}, "rates": {"about": "By transition-state theory, at kT/h over the highest in free energy of the top and the two sides, with no tunnelling, diffusion or count of equivalent paths. Where two fragments meet, a constant is per site, and is to be multiplied by both coverages. The adsorbate's atoms vibrate harmonically on a rigid slab, with imaginary modes and those under 50 cm⁻¹ raised to that, which understates the entropy of what is loosely bound. They leave out the layer's own vibrations and the entropy of its arrangements. The products apart have no energy here, so no rise to them is counted.", "°C": [200, 300, 400], "forward": {"rev-vdW-DF2_zero_point_change_to_the_top_eV": 0.03, "rev-vdW-DF2_prefactor_over_the_top_at_300_°C_per_s": "2.3e+09", "log10_rate_constant_per_s": {"rev-vdW-DF2": [-1.5, 0.3, 1.6], "r²SCAN+rVV10": [-4.3, -1.9, -0.3], "optB88-vdW": [-6.5, -3.8, -1.9], "RPBE": [-31.7, -24.6, -19.6], "range": [30.2, 24.9, 21.2], "range_without_RPBE": [5.0, 4.1, 3.5]}}, "from_the_gas": {"about": "Of an ideal gas that is trapped at every collision, and then either leaves or takes this step, on 15 sites a nm². It assumes a free way to where the path begins, which may be a ready hole in the layer, so the real chance may be orders of magnitude lower, as by the entrance's factor.", "collisions_per_site_and_s_at_10_Pa": [5200.0, 4800.0, 4400.0], "log10_chance_per_collision_if_the_way_in_is_free": {"rev-vdW-DF2": [-14.8, -13.4, -12.3], "r²SCAN+rVV10": [-16.8, -15.0, -13.7], "optB88-vdW": [-18.2, -16.2, -14.8], "RPBE": [-50.9, -43.2, -37.7], "range": [36.1, 29.8, 25.4], "range_without_RPBE": [3.4, 2.8, 2.5]}}}, "in_rev-vdW-DF2": {"apart": {"MoCl4*": "it lies clear of the slab"}, "along_the_path": {"before": {"eV_against_the_top_on_the_structures_mesh": -0.15, "parting_Mo1–Cl2_Å": 2.59, "bonded": "Mo to 2 Mo and 2 Si; Cl to 1 Mo and 1 Si; Cl to 1 Mo"}, "top": {"eV_against_the_top_on_the_structures_mesh": 0.0, "parting_Mo1–Cl2_Å": 3.08, "bonded": "Mo to 3 Mo and 2 Si; Cl to 1 Mo and 1 Si; Cl to 1 Mo"}, "after": {"eV_against_the_top_on_the_structures_mesh": -0.27, "parting_Mo1–Cl2_Å": 3.76, "bonded": "Mo to 3 Mo and 2 Si; Cl to 2 Mo and 1 Si; Cl to 1 Mo"}}, "at_the_top": {"bonds_to_the_slab_Å": {"Mo1–Si(s)": [2.52, 2.54], "Mo1–Mo(s)": [2.8, 2.82, 3.45], "Cl2–Si(s)": [2.37], "Cl2–Mo(s)": [2.58], "Cl3–Mo(s)": [2.44]}, "own_bonds_Å": {"Mo1–Cl3": 2.38, "Mo1–Cl4": 2.39, "Mo1–Cl5": 2.41}, "bader_charge_e": -1.21, "bader_charges_e": {"Mo1": 0.95, "Cl2": -0.59, "Cl3": -0.5, "Cl4": -0.54, "Cl5": -0.53}, "work_function_eV": {"the_layer_alone": 4.2, "with_it": 4.92}, "wavenumbers_cm-1": "70i 88 118 119 127 139 171 180 197 205 215 254 285 310 338", "to_the_nearest_spectators_Å": ["Cl3–H(l) 2.33", "Cl3–H(l) 2.36", "Cl4–H(l) 2.42"], "structure_Å": "Mo1 0.00 0.00 1.04; Cl2 -2.16 -2.15 1.48; Cl3 1.96 1.13 1.78; Cl4 -1.32 1.08 2.72; Cl5 0.64 -1.40 2.89; Mo(s) 1.46 -1.43 -1.73; Mo(s) -0.58 -0.04 -1.71; Mo(s) 1.88 1.19 -0.65; Si(s) -0.40 2.23 -0.09; Si(s) -0.48 -2.15 -0.18; Mo(s) -3.03 -1.40 -0.83; H(l) 0.48 2.90 2.10; H(l) 4.13 2.05 1.99; H(l) -2.80 1.71 0.91"}}, "notes": ["MoCl4* is bound differently on the clean face (Mo to 3 Mo and 1 Si; Cl to 1 Si (×2); Cl to 1 Mo (×2)), so the two faces' values are of unlike states.", "In RPBE the reactant lies above the free molecule at this structure, so barriers and rates from that state mean little there."], "doubts": ["Some of these results are doubtful; see the notes after them."], "notes_on_the_results": {"doubts": ["On PET-MAD 41 of 112 starts of MoCl4* on the clean face broke up, so it may split as it lands. Its state is only the lowest that stayed whole."]}, "run_times": ["a search for a fragment's layers with the learned potential PET-MAD (168 atoms): 8,028 s on 16 vCPUs (AMD EPYC).", "anneals by molecular dynamics, and relaxations with a learned potential, and not DFT (112 atoms): 88 s on one shared H100.", "relaxations with a learned potential, and not DFT (112 atoms): 1 s on one shared H100.", "rev-vdW-DF2 relaxation of a slab in our DFT code, 5 runs (112 atoms): 105 to 544 s each on 16 vCPUs (AMD EPYC, Intel Xeon).", "rev-vdW-DF2 single point on a slab in our DFT code, with a search for lower electronic states, 3 runs (112 to 117 atoms): 39 to 660 s each on 16 vCPUs (AMD EPYC, Intel Xeon).", "a search for a fragment's poses with the learned potential PET-MAD (77 atoms): 916 s on 16 vCPUs (AMD EPYC).", "a search for a step's saddles with the learned potential PET-MAD, 2 runs (77 to 117 atoms): 962 to 2,299 s each on 16 vCPUs (AMD EPYC).", "a search for a fragment's poses among spectators with the learned potential PET-MAD (117 atoms): 982 s on 16 vCPUs (AMD EPYC).", "rev-vdW-DF2 search for a saddle and its ends in our DFT code, with the learned potential PET-MAD choosing the steps (117 atoms): 522 s on 16 vCPUs (AMD EPYC).", "r²SCAN+rVV10 single point on a slab in our DFT code, with a search for lower electronic states, 2 runs (112 to 117 atoms): 177 to 665 s each on 16 vCPUs (AMD EPYC, Intel Xeon).", "optB88-vdW single point on a slab in our DFT code, with a search for lower electronic states, 2 runs (112 to 117 atoms): 81 to 127 s each on 16 vCPUs (AMD EPYC, Intel Xeon).", "RPBE single point on a slab in our DFT code, with a search for lower electronic states, 2 runs (112 to 117 atoms): 65 to 68 s each on 16 vCPUs (AMD EPYC, Intel Xeon).", "rev-vdW-DF2 force constants of an adsorbate by finite differences in our DFT code (117 atoms): 701 s on 16 vCPUs (Intel Xeon)."]}